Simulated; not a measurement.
{"what": "The least recoil energy that knocks ZnCl off a surface, as in sputtering and in the ion step of plasma atomic layer etching", "surface": "bare amorphous InGaZnO₄, then modified (added HCl: 7 in the cell, or 6.0 per nm²)", "kick": "It's given to the group ZnCl, led by its Zn, along the outward normal. All its atoms get the same velocity, whereas a real collision usually hits one. Of a recoil of the Zn alone, only 65% would be the motion of the group as a whole, so its threshold could be quite different.", "series": "Other records change the material, its ending, the modifier, its coverage, the kicked atoms or the angle.", "method": "Born–Oppenheimer molecular dynamics in plane-wave PAW DFT, with r²SCAN in VASP, a cutoff of 400 eV and no dipole correction. It has Γ alone, Gaussian smearing of 0.08 eV, whose free energy it follows, and the PAW files Cl, Ga_d, H, In_d, O and Zn.", "search": "The kicked atoms are given one common velocity, and the rest start still, at 0 K. Velocity Verlet moves them on VASP's forces, with no thermostat and a time step that keeps each move under about 0.1 Å. As bonds stretch, the electrons are solved again from spin-polarised starts, and a lower state is taken. A trial near the threshold then goes back to about where that state became the lower. The energy that it still gains is added to the outward motion of the kicked atoms and their ligands. A trial ends once the leading atom has turned back, or has come clear, with whatever it carries, by 2.5 Å more than the covalent radii's sum and at least 4 Å, or by 0.8 Å less once it's over the whole slab and pulled by under 0.2 eV/Å. One that does neither in 1.6 ps or 700 steps, or that nears the slab's next image, counts as not leaving. One that is clear counts as leaving if it has energy to spare. That is its kinetic energy along the normal, less the binding that remains and the numerical drift of the total energy, of which a hot molecule, or one with atoms that weren't kicked, is charged only its rise's share. The binding comes from the slab and the fragment calculated apart, each neutral and as it stands. Kicks are tried until one that takes it off and one that doesn't lie within 6%. That assumes that a stronger kick never does less, which can fail where the atom runs into others or can take them with it. Where that seemed likely, a weaker kick was tried too.", "limits": "This is one site and one direction, and counts only the first flight. What leaves is taken to be neutral, and the electrons stay in their lowest state that was found. Their total spin is free to change, which a real flight may be too quick for, and would then cost more. There are no vibrations, which would spread the threshold, and no spin–orbit coupling, which would lower it for a heavy open-shell atom. It isn't the ion energy at which sputtering begins, since an ion passes on only part of its energy, and that has to be turned outwards.", "check_against_measurements": "Three thresholds in r²SCAN were checked against electron-beam damage. A threshold's largest part is the energy to free an atom, which was checked by 24 elements' cohesive energies, without zero-point or spin–orbit terms. In r²SCAN those are a mean of 0.36 eV (6%) off, and the differences between elements 0.51 eV (25%), of which 94% have the right sign. The three thresholds meet the marks that were set beforehand, and those differences miss theirs, of 20%. Neither check has a surface of this sort, so it's unchecked.", "slab": "Ga₁₂In₁₂Zn₁₂Cl₇H₁₃O₅₁, over 116 Å². The slab was cut from a glass that the learned potential PET-MAD-S 1.6 quenched from the melt, and that r²SCAN+rVV10 relaxed to zero stress. Its lower part is held, and carries three split water molecules. That potential placed the water, and annealed the slab, and r²SCAN+rVV10 then chose among several forms. Of the surface before its modification: This is one patch of 1.2 nm² of one glass, whose sites differ from each other and from other patches'. The modified layer is the lowest, in r²SCAN+rVV10 in our DFT code, of those that learned potentials proposed after 10,162 trial structures. A plasma leaves a layer that is less ordered, and often thicker. Its lattice is r²SCAN+rVV10's, from our DFT code. Its free atoms were relaxed in r²SCAN in VASP, to a largest force of 0.04 eV/Å.", "threshold_in_r²SCAN": {"eV": 4.61, "between_eV": [4.563, 4.814], "found": "where the spare energy vanishes, by interpolation", "the_Zn_leaves_just_above_it_as": "ZnCl₂"}, "the_kicked_atoms": {"about": "In r²SCAN, before the kick. Bonds are judged by distance, up to 1.25 times the covalent radii's sum, but none is counted between a compound's cations, and only one for an H on a non-metal. Bader's charges scatter by about 0.1 e between like atoms.", "kicked_mass_Da": 100.8, "depth_of_the_Zn_under_the_highest_atom_Å": 1.76, "bonds_to_the_rest_Å": {"Zn–O": [1.97], "Zn–Cl": [2.27, 2.4]}, "bonds_within_the_group_Å": {"Zn–Cl": [2.24]}, "Bader_charges_e": {"the_kicked_Zn": 1.19, "the_whole_group": 0.55, "mean_of_the_atoms_that_hold_it": {"Cl": -0.61, "O": -1.26}}, "the_slab's_gap_on_these_k_points_eV": 2.16}, "frozen_removal_energy": {"about": "The energy to take the kicked atoms far away with every atom frozen, theirs and the slab's, as single points on the r²SCAN structure. The slab and the free atoms are each neutral, and each the lowest that a few starting spins led to. The other methods start from r²SCAN's electronic states, and only rVV10 has long-range dispersion. Nothing relaxes, so it's more than a desorption energy.", "eV": {"r²SCAN": 6.23, "r²SCAN+rVV10": 6.54, "PBEsol": 6.15, "RPBE": 4.7, "HSE06": 6.28}, "the_methods": "agree that it costs energy", "spread_eV": 1.84, "spread_%_of_r²SCAN's": 29.5, "moments_in_r²SCAN_μB": {"free ZnCl": 1, "the slab that is left": 1.0}}, "trials_in_r²SCAN": [{"kick_eV": 4.563, "outcome": "ZnCl₂ comes clear, but would fall back", "after_fs": 379, "steps_calculated": 253, "highest_rise_of_the_group's_centre_Å": 4.28, "binding_that_remains_eV": 0.12, "spare_eV": -0.03, "drift_of_the_total_energy_%_of_the_kick": 4.6}, {"kick_eV": 4.814, "outcome": "ZnCl₂ leaves", "after_fs": 337, "steps_calculated": 225, "highest_rise_of_the_group's_centre_Å": 4.44, "binding_that_remains_eV": 0.08, "spare_eV": 0.14, "drift_of_the_total_energy_%_of_the_kick": 3.8}, {"kick_eV": 5.079, "outcome": "ZnCl₂ leaves", "after_fs": 313, "steps_calculated": 209, "highest_rise_of_the_group's_centre_Å": 4.57, "binding_that_remains_eV": 0.1, "spare_eV": 0.24, "drift_of_the_total_energy_%_of_the_kick": 3.3}, {"kick_eV": 5.449, "outcome": "ZnCl₂ leaves", "after_fs": 294, "steps_calculated": 196, "highest_rise_of_the_group's_centre_Å": 4.72, "binding_that_remains_eV": 0.11, "spare_eV": 0.39, "drift_of_the_total_energy_%_of_the_kick": 3.1}, {"kick_eV": 7.072, "outcome": "ZnCl₂ leaves", "after_fs": 211, "steps_calculated": 141, "highest_rise_of_the_group's_centre_Å": 4.75, "kinetic_energy_along_the_normal_eV": 1.44, "binding_that_remains_eV": 0.2, "spare_eV": 1.2, "drift_of_the_total_energy_%_of_the_kick": 1.7}, {"kick_eV": 9.028, "outcome": "ZnCl₂ leaves", "after_fs": 175, "steps_calculated": 117, "highest_rise_of_the_group's_centre_Å": 4.93, "kinetic_energy_along_the_normal_eV": 2.66, "binding_that_remains_eV": 0.17, "spare_eV": 2.44, "drift_of_the_total_energy_%_of_the_kick": 1.2}], "the_slowest_flight_that_left": {"about": "In r²SCAN, after the kick of 4.814 eV. The rise, the kinetic energy and the pull are along the normal, for the centre of mass of the kicked atoms with any ligands that hung on them, less any that have broken away. Their moment is that within the PAW spheres, which hold only part of it.", "columns": ["fs", "rise_Å", "kinetic_energy_eV", "the_cell's_potential_energy_eV", "pull_back_eV_per_Å", "moment_μB"], "rows": [[17.8, 0.53, 4.23, 0.51, 1.47, 0.0], [35.8, 1.02, 3.55, 1.08, 1.32, 0.0], [55.3, 1.5, 2.92, 1.57, 1.33, 0.0], [79.3, 2.03, 2.16, 2.01, 1.56, 0.0], [106.3, 2.52, 1.42, 2.31, 1.25, 0.0], [139.3, 3.02, 0.99, 2.42, 0.77, 0.0], [181.3, 3.51, 0.46, 2.53, 1.12, 0.0], [245.8, 4.0, 0.24, 2.53, 0.28, 0.0]], "hardest_pull_eV_per_Å": 1.59, "at_a_rise_of_Å": 2.15, "as_ZnCl₂_comes_clear": {"angle_from_the_normal_deg": 47, "kinetic_energy_of_its_sideways_motion_eV": 0.3, "kinetic_energy_of_its_rotation_and_vibration_eV": 1.03, "kinetic_energy_of_the_slab_eV": 0.89, "largest_move_of_an_atom_of_the_slab_Å": 1.14}}, "tests_of_the_method": {"The frozen removal energy in r²SCAN on a shifted 2×2 mesh": {"eV": 6.26, "difference_eV": 0.02, "difference_%": 0.4}}, "structure": {"about": "In Å, with atoms counted from 0.", "cell": [[10.829, 0.0, 0.0], [0.318, 10.751, 0.0], [0.0, 0.0, 26.7]], "symbols": ["O", "O", "Zn", "Zn", "O", "In", "In", "O", "O", "O", "Zn", "O", "O", "In", "Ga", "Ga", "O", "O", "O", "O", "O", "Zn", "O", "In", "In", "O", "O", "O", "O", "In", "O", "In", "Zn", "O", "Ga", "Zn", "In", "O", "Zn", "O", "O", "H", "H", "O", "H", "H", "O", "H", "H", "In", "O", "O", "O", "O", "Ga", "O", "O", "Zn", "O", "O", "Ga", "O", "O", "O", "O", "Ga", "Ga", "In", "Zn", "O", "Zn", "In", "In", "Ga", "O", "O", "O", "O", "Ga", "O", "O", "Zn", "O", "Zn", "O", "O", "O", "O", "O", "Ga", "O", "Ga", "Ga", "H", "H", "H", "Cl", "Cl", "Cl", "Cl", "H", "Cl", "H", "H", "Cl", "Cl", "H"], "positions": [[8.868, 9.608, 3.05], [4.489, 2.702, 5.114], [3.717, 7.121, 3.902], [6.086, 3.032, 4.03], [6.423, 4.947, 3.963], [3.377, 4.463, 5.578], [2.622, 1.39, 5.402], [1.716, 3.176, 5.243], [3.888, 10.652, 4.162], [0.259, 7.92, 5.051], [0.766, 6.134, 4.088], [2.601, 5.678, 4.016], [10.501, 5.272, 5.447], [7.698, 0.346, 4.124], [4.83, 9.322, 5.173], [9.493, 8.29, 4.071], [5.386, 7.717, 4.442], [3.435, 8.628, 6.243], [8.09, 4.944, 6.619], [6.345, 10.305, 5.376], [8.415, 7.617, 5.45], [1.709, 9.127, 5.236], [9.246, 10.39, 5.787], [6.727, 6.307, 5.645], [10.23, 7.105, 6.838], [7.258, 2.042, 5.269], [2.184, 5.177, 7.183], [3.678, 0.929, 7.12], [9.913, 2.411, 6.734], [0.573, 3.853, 6.89], [4.987, 5.459, 6.582], [7.68, 9.351, 6.783], [4.381, 7.154, 7.381], [0.994, 0.127, 5.881], [10.218, 0.599, 6.681], [8.079, 2.971, 6.749], [5.629, 1.426, 6.6], [6.286, 7.765, 7.385], [2.419, 8.978, 7.968], [6.467, 2.804, 7.964], [10.09, 6.826, 2.95], [9.985, 6.903, 2.0], [9.552, 5.044, 5.396], [6.706, 1.677, 2.732], [6.159, 1.301, 2.038], [6.772, 5.285, 3.134], [2.513, 8.651, 3.381], [1.832, 8.44, 2.737], [3.297, 10.146, 3.561], [2.274, 5.425, 9.266], [0.557, 8.528, 7.852], [3.274, 7.318, 8.896], [10.392, 5.51, 8.191], [7.174, 5.723, 9.202], [10.294, 9.337, 9.11], [8.762, 8.33, 8.492], [6.627, 0.094, 8.009], [5.652, 4.57, 8.296], [3.06, 10.12, 9.334], [1.524, 2.369, 8.205], [2.915, 1.227, 8.899], [9.982, 0.348, 8.558], [4.226, 4.633, 9.641], [4.428, 1.759, 9.895], [8.967, 3.395, 9.472], [8.672, 4.939, 8.474], [7.108, 7.544, 9.07], [6.51, 1.299, 9.635], [4.11, 8.563, 10.107], [3.209, 8.859, 11.861], [7.141, 1.18, 13.088], [1.684, 2.668, 12.175], [10.748, 2.155, 9.549], [4.776, 3.364, 10.829], [5.476, 9.213, 12.98], [8.258, 8.054, 11.921], [1.592, 1.296, 10.611], [11.945, 6.621, 10.666], [8.401, 3.514, 11.325], [7.356, 10.956, 11.382], [1.064, 4.082, 10.589], [-0.868, 8.924, 12.444], [9.795, 2.187, 11.54], [1.89, 10.189, 11.101], [3.733, 3.267, 12.376], [6.621, 2.97, 10.999], [6.035, 8.529, 10.181], [9.127, 5.247, 11.719], [10.979, 9.249, 10.813], [7.97, 6.385, 12.718], [0.791, 4.315, 13.174], [6.872, 9.224, 11.663], [11.024, 5.385, 11.716], [4.523, 9.049, 12.621], [5.43, 10.047, 13.527], [11.696, 7.574, 10.684], [8.011, 3.187, 13.698], [8.192, 6.491, 14.846], [8.906, -0.229, 13.889], [5.226, 1.138, 14.251], [9.731, 1.506, 12.233], [12.316, 0.772, 13.664], [0.308, 4.318, 14.011], [2.738, 8.104, 12.25], [5.879, 5.884, 12.261], [0.37, 7.306, 13.446], [4.186, 2.75, 13.078]], "held_atoms": [0, 1, 2, 3, 4, 5, 6, 7, 8, 9, 10, 11, 12, 13, 14, 15, 16, 17, 18, 19, 20, 21, 22, 23, 24, 25, 26, 27, 28, 29, 30, 31, 32, 33, 34, 35, 36, 37, 38, 39, 40, 41, 42, 43, 44, 45, 46, 47, 48], "kicked_atoms": [70, 99], "direction_of_the_kick": [0, 0, 1], "moves_of_over_0.2_Å_by_the_end_of_the_trial_at_4.814_eV": {"O 69": [0.16, 0.36, 0.06], "Zn 70": [0.76, -0.37, 4.65], "In 71": [-0.12, 0.01, 0.27], "O 74": [0.2, 0.86, -0.33], "O 75": [-0.08, 0.01, 0.21], "O 76": [-0.22, 0.0, 0.33], "Ga 78": [-0.15, 0.09, -0.21], "O 79": [0.76, -0.18, -0.65], "O 82": [-0.29, 0.11, 0.13], "O 90": [-0.26, 0.0, 0.13], "Ga 91": [0.27, 0.22, -0.18], "H 93": [0.18, 0.71, -0.15], "H 94": [0.42, 0.22, 0.05], "Cl 96": [-1.56, -1.39, 3.04], "Cl 97": [0.1, -0.69, -0.01], "Cl 98": [-0.17, -0.27, 0.22], "Cl 99": [4.57, -0.87, 4.05], "H 100": [-0.66, -0.07, -0.37], "Cl 101": [0.28, 0.44, 0.63], "H 102": [-0.3, 0.05, 0.11], "H 103": [0.38, 0.41, 0.29], "Cl 104": [-0.11, 0.06, 0.17], "H 106": [-0.17, 1.13, -0.03]}}, "run_times": ["r²SCAN relaxation in VASP (107 atoms): 920 s on 32 vCPUs (Intel Xeon).", "single point in VASP (r²SCAN), 10 runs (104 to 107 atoms): 133 to 794 s each on 32 vCPUs (AMD EPYC, Intel Xeon).", "single points of a free atom or molecule in VASP, in several spin states (r²SCAN), 7 runs (2 to 3 atoms): 40 to 104 s each on 16 vCPUs (AMD EPYC, Intel Xeon).", "a leg of a r²SCAN trajectory in VASP, 15 runs (107 atoms): 2,191 to 4,860 s each on 32 vCPUs (AMD EPYC, Intel Xeon).", "single points in VASP (r²SCAN, r²SCAN+rVV10, PBEsol, RPBE), 2 runs (105 to 107 atoms): 484 to 960 s each on 32 vCPUs (AMD EPYC, Intel Xeon).", "single points of a free atom or molecule in VASP, in several spin states (r²SCAN, r²SCAN+rVV10, PBEsol, RPBE) (2 atoms): 60 s on 16 vCPUs (AMD EPYC).", "r²SCAN single point in VASP, with Bader's charges by critic2 (107 atoms): 162 s on 32 vCPUs (Intel Xeon).", "single points in VASP (r²SCAN, HSE06), 2 runs (105 to 107 atoms): 874 to 1,385 s each on 32 vCPUs (AMD EPYC).", "single points of a free atom or molecule in VASP, in several spin states (r²SCAN, HSE06) (2 atoms): 110 s on 16 vCPUs (AMD EPYC)."]}